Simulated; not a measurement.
{"series": "The Zr vacancy on ZrSi (CrB type)", "what_changes": "the face", "about": "These values are gathered from the members' own records, and the series may have further members that aren't given here. A pair of members is compared in the methods that have both. The methods disagree on it if two put it in opposite orders, each by more than any stated margin, and it's otherwise too close to tell if one is within that margin. Signs are counted likewise. A percentage is null where the mean size is within the margin. Agreement between methods doesn't show that they're right.", "quantities": [{"quantity": "its migration barrier in the easiest direction, in eV", "methods_and_checks": ["Plane-wave DFT, on the structures of each member's meta-GGA, which began from a learned potential's search. PBEsol and RPBE are single points. A migration barrier is the highest saddle of the lowest route found on which the defect advances without end, over the lowest form that has the same atoms, which needn't lie on that route. The faces are bare and relaxed, and are ideal cuts unless a note says otherwise. A plane's energy here is the mean of an ideal cut's two sides, so a single face of another plane can be lower. This method missed its lab check. The main method differed from 11 measured barriers of a metal's own adatom, on faces of Al, Cu, Ir, Rh and W, by 22% on average (9 too high), and gave no value for 1 more. Our limit for passing is 20%. Vacancies, formation energies and compounds' faces are unchecked."], "members": [{"member": "(001)", "note": "Its cell has 60 sites. The search found other magnetic states, lower by up to 0.18 eV in r²SCAN and 0.09 eV in RPBE. Their energies are used, but their structures weren't relaxed again. r²SCAN tends to overstate metals' magnetism. In r²SCAN the Si adatom on (001) forms for under 0.15 eV, so in equilibrium this face wouldn't stay as it was cut.", "r²SCAN": 2.31, "PBEsol": 2.45, "RPBE": 2.21}, {"member": "(010)", "note": "Its cell has 128 sites. From the route's own lowest form its barrier is 1.89 eV in r²SCAN.", "r²SCAN": 2.6, "PBEsol": 2.58, "RPBE": 2.38}, {"member": "(111)", "note": "Its cell has 64 sites.", "r²SCAN": 2.66, "PBEsol": 2.72, "RPBE": 2.51}], "agreement": {"margin": 0.05, "all methods": {"on_each_member's_sign": {"agree": 3, "disagree": 0}, "on_each_pair's_order": {"agree": 3, "disagree": 0}}, "PBEsol against r²SCAN": {"on_each_member's_sign": {"agree": 3, "disagree": 0}, "on_each_pair's_order": {"agree": 3, "disagree": 0}, "mean_difference": 0.06, "mean_absolute_difference_as_percent_of_the_mean_size": 2.9, "mean_absolute_difference_in_changes_between_members_as_percent_of_their_mean_size": 45.7}, "RPBE against r²SCAN": {"on_each_member's_sign": {"agree": 3, "disagree": 0}, "on_each_pair's_order": {"agree": 3, "disagree": 0}, "mean_difference": -0.157, "mean_absolute_difference_as_percent_of_the_mean_size": 6.2, "mean_absolute_difference_in_changes_between_members_as_percent_of_their_mean_size": 34.3}}}, {"quantity": "its activation energy in the easiest direction, with its effective formation from the bulk at the exact composition, in eV", "methods_and_checks": ["Plane-wave DFT, on the structures of each member's meta-GGA, which began from a learned potential's search. PBEsol and RPBE are single points. A migration barrier is the highest saddle of the lowest route found on which the defect advances without end, over the lowest form that has the same atoms, which needn't lie on that route. The faces are bare and relaxed, and are ideal cuts unless a note says otherwise. A plane's energy here is the mean of an ideal cut's two sides, so a single face of another plane can be lower. This method missed its lab check. The main method differed from 11 measured barriers of a metal's own adatom, on faces of Al, Cu, Ir, Rh and W, by 22% on average (9 too high), and gave no value for 1 more. Our limit for passing is 20%. Vacancies, formation energies and compounds' faces are unchecked."], "members": [{"member": "(001)", "note": "Its cell has 60 sites. The search found other magnetic states, lower by up to 0.18 eV in r²SCAN and 0.09 eV in RPBE. Their energies are used, but their structures weren't relaxed again. r²SCAN tends to overstate metals' magnetism. In r²SCAN the Si adatom on (001) forms for under 0.15 eV, so in equilibrium this face wouldn't stay as it was cut.", "r²SCAN": 2.95, "PBEsol": 3.17, "RPBE": 2.77}, {"member": "(010)", "note": "Its cell has 128 sites. From the route's own lowest form its barrier is 1.89 eV in r²SCAN.", "r²SCAN": 4.89, "PBEsol": 4.72, "RPBE": 4.5}, {"member": "(111)", "note": "Its cell has 64 sites.", "r²SCAN": 3.91, "PBEsol": 3.99, "RPBE": 3.64}], "agreement": {"margin": 0.05, "all methods": {"on_each_member's_sign": {"agree": 3, "disagree": 0}, "on_each_pair's_order": {"agree": 3, "disagree": 0}}, "PBEsol against r²SCAN": {"on_each_member's_sign": {"agree": 3, "disagree": 0}, "on_each_pair's_order": {"agree": 3, "disagree": 0}, "mean_difference": 0.0433, "mean_absolute_difference_as_percent_of_the_mean_size": 4.0, "mean_absolute_difference_in_changes_between_members_as_percent_of_their_mean_size": 20.1}, "RPBE against r²SCAN": {"on_each_member's_sign": {"agree": 3, "disagree": 0}, "on_each_pair's_order": {"agree": 3, "disagree": 0}, "mean_difference": -0.28, "mean_absolute_difference_as_percent_of_the_mean_size": 7.1, "mean_absolute_difference_in_changes_between_members_as_percent_of_their_mean_size": 10.8}}}]}